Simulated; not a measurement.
{"formula": "BiRuO4", "space_group": "C2/c", "property": "phonon spectrum", "method": {"name": "harmonic phonons by finite displacements in r²SCAN", "program": "The DFT code for the forces and phonopy 4.13 for the interpolation, with our own scripts for the force constants and sums", "known_error": "In our tests of r²SCAN on magnetic insulators, mostly with a U, the highest optical frequency at Γ, without any longitudinal shift, was typically 1% from the measured one and at worst 35% (17 crystals), and the entropy, which lacks the spins' part, up to 22% too low (4)."}, "notes": ["The force constants are from frozen waves at 6 distinct wavevectors, on a superlattice that is at least 9 Å across.", "The LO–TO splitting is from Born charges and ε∞ found by perturbation theory with PBEsol+U, on the crystal as relaxed in PBEsol+U, with a U of 3.5 eV on Ru, so the longitudinal modes and the highest frequency are less sure than the rest.", "On a superlattice under 10 Å across the displacements may be off by 5% or more, since it has few of the long waves on which they rest.", "The sums over the modes are given whether or not the crystal survives to each temperature, and leave out anharmonicity, thermal expansion and the spins' part.", "An instability between the calculated wavevectors could be missed, as could a weak one to a uniform strain.", "The Debye temperature is that of a Debye spectrum with the same mean frequency, and can lie far from the usual one, which rests on the sound waves.", "The dispersion's lines are in the reciprocal axes of the conventional cell, and run from Γ up to the wave that doubles the primitive cell. A point with * is interpolated, which is least sure for the lowest branches, and can make a real mode imaginary. At ζ = 0 the longitudinal modes have their shift for that direction. On a superlattice under 10 Å across, a low mode with * can be off by half or more, as one was in our test of HfVGe.", "Wavevectors q are in the reciprocal axes of the conventional cell.", "The vibrations are calculated without spin–orbit coupling, which can shift them with such heavy atoms.", "The remaining notes are on the crystal's structure and ground state.", "The magnetic orders were compared without spin–orbit coupling, which is strong on Ru, and can change which is lowest.", "r²SCAN can choose the wrong magnetic order, or give one to a crystal that really has none."], "caution": "The crystal's structure or ground state is in some doubt; see the notes after the results.", "values": {"has_imaginary_modes": false, "highest_frequency_cm-1": 760, "optical_frequencies_at_gamma_cm-1": [57, 71, 114, 125, 136, 142, 169, 203, 210, 214, 252, 277, 279, 286, 291, 299, 327, 358, 360, 362, 377, 398, 454, 464, 465, 495, 523, 559, 596, 618, 623, 739, 748], "frequencies_at_zone_boundary_cm-1": {"q = (1, 0, 0)": [29, 39, 76, 82, 100, 103, 117, 136, 142, 179, 199, 218, 232, 252, 258, 265, 297, 305, 309, 311, 326, 353, 405, 414, 414, 438, 478, 504, 508, 523, 613, 619, 636, 675, 736, 751], "q = (1/2, 1/2, 1/2)": [41, 53, 56, 83, 108, 122, 127, 158, 182, 195, 199, 214, 231, 237, 250, 268, 282, 286, 341, 348, 352, 364, 384, 396, 430, 434, 452, 478, 484, 516, 564, 596, 652, 690, 713, 742], "q = (0, 0, 1/2)": [47, 47, 81, 81, 132, 132, 157, 157, 184, 184, 193, 193, 233, 233, 292, 292, 306, 306, 340, 340, 353, 353, 382, 382, 434, 434, 479, 479, 542, 542, 593, 593, 632, 632, 739, 739], "q = (1/2, 1/2, 0)": [54, 62, 66, 101, 105, 125, 135, 158, 169, 170, 223, 225, 241, 242, 277, 278, 296, 300, 300, 311, 360, 361, 381, 399, 408, 456, 478, 497, 543, 561, 570, 616, 624, 671, 722, 748], "q = (1, 0, 1/2)": [72, 72, 77, 77, 106, 106, 140, 140, 188, 188, 228, 228, 236, 236, 285, 285, 303, 303, 327, 327, 355, 355, 381, 381, 431, 431, 510, 510, 561, 561, 572, 572, 695, 695, 712, 712]}, "dispersion_cm-1": {"(ζ, 0, 0)": {"ζ = 0": [0, 0, 0, 57, 83, 125, 136, 142, 169, 175, 210, 214, 214, 252, 277, 280, 286, 292, 299, 327, 358, 362, 369, 398, 433, 454, 464, 491, 495, 523, 596, 618, 623, 633, 739, 748], "ζ = 1/2*": [28, 29, 63, 69, 82, 116, 126, 137, 158, 178, 205, 210, 234, 240, 274, 274, 290, 295, 300, 324, 342, 355, 393, 402, 428, 439, 471, 500, 510, 519, 607, 615, 627, 654, 743, 746], "ζ = 1": [29, 39, 76, 82, 100, 103, 117, 136, 142, 179, 199, 218, 232, 252, 258, 265, 297, 305, 309, 311, 326, 353, 405, 414, 414, 438, 478, 504, 508, 523, 613, 619, 636, 675, 736, 751]}, "(0, ζ, 0)": {"ζ = 0": [0, 0, 0, 57, 71, 114, 125, 136, 142, 169, 203, 210, 238, 252, 279, 279, 291, 299, 319, 358, 358, 360, 377, 377, 398, 454, 464, 465, 499, 559, 579, 618, 623, 658, 739, 748], "ζ = 1/2*": [46, 63, 70, 89, 121, 127, 127, 161, 166, 172, 221, 231, 234, 247, 272, 283, 294, 297, 304, 313, 355, 362, 384, 394, 407, 465, 470, 505, 545, 558, 563, 613, 630, 670, 714, 755], "ζ = 1": [29, 39, 76, 82, 100, 103, 117, 136, 142, 179, 199, 218, 232, 252, 258, 265, 297, 305, 309, 311, 326, 353, 405, 414, 414, 438, 478, 504, 508, 523, 613, 619, 636, 675, 736, 751]}, "(0, 0, ζ)": {"ζ = 0": [0, 0, 0, 57, 76, 116, 125, 136, 142, 169, 210, 214, 226, 252, 277, 286, 287, 299, 327, 347, 358, 362, 367, 398, 414, 454, 464, 495, 523, 559, 591, 596, 618, 623, 739, 748], "ζ = 1/4*": [35, 47, 63, 63, 116, 132, 137, 140, 141, 183, 200, 215, 236, 249, 261, 293, 298, 314, 332, 343, 352, 357, 372, 393, 424, 448, 459, 496, 528, 554, 588, 608, 610, 633, 737, 747], "ζ = 1/2": [47, 47, 81, 81, 132, 132, 157, 157, 184, 184, 193, 193, 233, 233, 292, 292, 306, 306, 340, 340, 353, 353, 382, 382, 434, 434, 479, 479, 542, 542, 593, 593, 632, 632, 739, 739]}}, "density_of_states": {"bin_width_cm-1": 40, "percent_of_modes": [1, 9, 4, 9, 5, 8, 7, 9, 7, 7, 4, 5, 5, 3, 4, 3, 3, 2, 5]}, "mean_frequency_cm-1": 337, "mean_frequency_by_element_cm-1": {"Bi": 102, "Ru": 250, "O": 418}, "debye_temperature_of_the_mean_frequency_K": 647, "widest_gap_cm-1": 0, "zero_point_energy_meV_per_atom": 62.7, "vibrational_free_energy_meV_per_atom": {"50 K": 62, "100 K": 60, "200 K": 50, "298 K": 31, "600 K": -62, "1000 K": -241}, "vibrational_entropy_J_per_K_mol_atoms": {"50 K": 2.1, "100 K": 6.1, "200 K": 14.4, "298 K": 21.5, "600 K": 36.7, "1000 K": 48.8}, "isochoric_heat_capacity_J_per_K_mol_atoms": {"50 K": 3.6, "100 K": 8.5, "200 K": 15.7, "298 K": 19.5, "600 K": 23.3, "1000 K": 24.3}, "isochoric_specific_heat_at_298_K_J_per_g_K": 0.313, "mean_on_site_force_constant_N_per_m": {"Bi": 191, "Ru": 464, "O": 193}, "rms_displacement_along_one_axis_at_298_K_Å": {"Bi": 0.086, "Ru": 0.058, "O": 0.085}, "rms_displacement_along_one_axis_at_0_K_Å": {"Bi": 0.032, "Ru": 0.03, "O": 0.057}, "rms_displacement_by_axis_at_298_K_Å": {"Bi": {"a": 0.097, "b": 0.069, "c": 0.083}, "Ru": {"a": 0.058, "b": 0.058, "c": 0.055}, "O": {"a": 0.086, "b": 0.088, "c": 0.079}}}, "structure": {"cell": {"a": 11.837, "b": 4.838, "c": 5.386, "beta": 105.18}, "sites": [["Bi", "4e", 0, 0.2546, 0.25], ["Ru", "4c", 0.25, 0.25, 0], ["O", "8f", 0.0964, 0.4055, 0.9605], ["O", "8f", 0.1914, 0.0446, 0.6802]], "relaxed_in": "r²SCAN", "starting_structure": "a calculated one from the Open Quantum Materials Database"}, "ground_state": {"method": "r²SCAN", "program": "dft", "energy_above_hull_meV_per_atom": 0, "magnetic_order": "antiferromagnetic"}, "notes_on_the_results": {"notes": ["The optical frequencies at Γ are without the shift of the longitudinal modes, which takes none above the highest.", "The zone's boundary is listed only where a wave doubles the cell. The softest mode there has 78% of its kinetic energy on Bi and 14% on Ru. Bi moves furthest.", "The spectrum has no gap wider than 6 cm⁻¹.", "The forces are those of its calculated antiferromagnetic order at 0 K.", "The remaining notes are on the crystal's structure and ground state.", "Without a U, the gap in r²SCAN of a compound with moments on an open d shell can be several times too narrow."]}, "run_times": {"this_property": ["r²SCAN single point, 91 runs (spin-polarised): from 25 s (12 atoms, 384 k-points) to 1.8 min (24 atoms, 192 k-points) on 16 vCPUs (AMD EPYC), summing to 91 min.", "PBEsol+U single point, 7 runs (12 atoms, spin-polarised): from 7 s to 11 s (both of those: 48 k-points, light settings) on 4 vCPUs (AMD EPYC), summing to 62 s.", "PBEsol+U single point, 2 runs (12 atoms, spin-polarised): 14 s (280 k-points) and 17 s (384 k-points) on 16 vCPUs (AMD EPYC).", "PBEsol+U relaxation (12 atoms, 128 k-points, spin-polarised, 8 steps): 19 s on 16 vCPUs (AMD EPYC).", "PBEsol+U search for the lowest filling of the orbitals (12 atoms, 16 k-points, spin-polarised, light settings): 6 s on 4 vCPUs (AMD EPYC).", "PBEsol+U single point with band energies, 2 runs (12 atoms, 280 k-points, spin-polarised): 16 s (bands at 58 k-points) and 28 s (bands at 468 k-points) on 16 vCPUs (AMD EPYC).", "PBEsol+U DFPT permittivity and Born charges with their ground state (12 atoms, 280 k-points, 420-point k-mesh for the density and further k-points of its own for the field's response, spin-polarised): 5.9 min on 16 vCPUs (AMD EPYC).", "phonopy, phonon spectrum and thermal properties from given force constants (12 atoms): 14 s on 4 vCPUs (Intel Xeon).", "phonopy, phonon density of states from given force constants (12 atoms): 7 s on 4 vCPUs (Intel Xeon).", "phonopy, phonon dispersion from given force constants (12 atoms): 2 s on 4 vCPUs (Intel Xeon).", "Together these used 26 vCPU-hours."]}}